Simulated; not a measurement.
{"formula": "SrNiPdAs2", "space_group": "I4/mmm", "property": "band gap", "method": {"name": "HSE06, without phonons or spin–orbit coupling", "program": "dft", "known_error": "In our tests HSE06 closed several narrow gaps, of up to 0.3 eV, and an optical one of 0.75 eV. A zero can also be false where the real crystal has a lower symmetry."}, "values": {"band_gap_eV": 0.0}, "structure": {"cell": {"a": 4.318, "c": 19.691}, "sites": [["Sr", "4e", 0, 0, 0.126], ["Ni", "4e", 0, 0, 0.3037], ["Pd", "4c", 0, 0.5, 0], ["As", "4d", 0, 0.5, 0.25], ["As", "4e", 0, 0, 0.4247]], "relaxed_in": "r²SCAN", "starting_structure": "a calculated one, made by putting other elements into a structure from the Materials Project or the Crystallography Open Database and relaxing it with the learned potential PET-OMat"}, "ground_state": {"method": "r²SCAN", "program": "dft", "energy_above_hull_meV_per_atom": 0, "band_gap_eV": 0.0, "magnetic_order": "none"}, "run_times": {"this_property": ["HSE06 single point with band energies (10 atoms, 147 k-points, bands at 6 k-points): 49 s on 16 vCPUs (AMD EPYC)."]}}